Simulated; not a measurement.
{"series": "Scattering at NiSi2(111), ending in Si that lies 0.78 Å above the next layer, of Ni, with one point defect in a cell", "what_changes": "the defect", "about": "These values are gathered from the members' own records, and the series may have further members that aren't given here. A pair of members is compared in the methods that have both. The methods disagree on it if two put it in opposite orders, each by more than any stated margin, and it's otherwise too close to tell if one is within that margin. Signs are counted likewise. A percentage is null where the mean size is within the margin. Agreement between methods doesn't show that they're right.", "quantities": [{"quantity": "drift_lost", "methods_and_checks": ["Plane-wave PAW DFT in the DFT code gave the probabilities with which the face reflects each Bloch state at the Fermi level of a half-infinite crystal into each other one. Boltzmann's equation then gave what that costs a current along the face, with the crystal's own band velocities and one mean free path for all states. Nothing is fitted. Structures were relaxed in r²SCAN (with rVV10 under a sheet), in cells about 1 nm wide, but for steps and ordered layers. A learned potential first relaxed any defects and roughness, and annealed or melted any cover that was laid at random, which may have ordered. All methods share those structures. Faces and their endings were chosen by their geometry, and not by their energies. drift_lost is 0 for a face that keeps every electron's velocity along it, and 1 for a diffuse one, and it passes 1 where electrons are turned back. One minus it is the specularity that gives a thick film the same resistivity under Fuchs' boundary condition on this crystal's own Fermi surface. That isn't the one that the free-electron formula would fit, nor the share that keeps its wavevector. The added resistivity times the thickness is for one such face on a film that is much thicker than the mean free path, and doesn't depend on that path. Both are means over the current's directions in the face, unless one is named. A point defect's cross-section is the rise in drift_lost over the flat bare face's, times the area for each defect. The atoms are frozen. Left out are roughness on scales beyond the cell, any conduction by surface states or by a covering layer itself, collisions while an electron lingers at the face, and a thin film's own quantised bands. This method missed its lab check. The main method differed from 14 measured rises in resistivity of thin single-crystal films, of 6 elemental metals, by a factor of 1.8 on average (all too low), with a guessed roughness or cover and the other face diffuse. In the one magnet it was over fourfold too low. It differed from 12 measured effects of covering or roughening a face by a factor of 2.0 on average, and on differences between one metal's covers did hardly better than predicting none. Nearly all of those measurements are from one laboratory. No compound has a firm check. Earlier calculations of scattering at faces missed too. For adsorbates in eight small cells, a cutoff of 570 eV, a thicker slab and a denser self-consistent mesh each moved drift_lost by at most 1.5%, four times the summed k-points by at most 3% (but one bare face's by 7%), and a deeper and finer relaxation by at most 6%. Cells 1.5 times as wide moved it by at most 3% for four rough faces and by +13% for an oxidised one, and raised four lone adsorbates' cross-sections by 0 to 23%. A smearing of 0.2 eV can itself change a face's reflections. Quantum wave packets, in tight-binding models fitted to DFT, were run on wide unrelaxed films 4 to 10 nm thick, with a lifetime of 15 fs. Their rise over the bulk's resistivity was the following multiple of this model's for the same finite film: 1.07 to 1.4 for rough Cu(111) and Cu(100), 1.4 to 1.6 for rough Rh(111), 1.6 to 2.4 for rough Mo(100), 0.8 to 0.9 for flat Cu(111), 1.2 to 1.3 for flat Rh(111), and 1.6 to 1.9 for flat Mo(100). On flat Cu(100) they gave a rise of 2 to 4%, where this model gives under 0.5%."], "members": [{"member": "flat and bare", "r²SCAN": 0.495, "PBEsol": 0.498, "LAK": 0.51}, {"member": "one adsorbed Al in the cell", "note": "It has one in each 151 Å².", "r²SCAN": 0.557, "PBEsol": 0.548, "LAK": 0.567}, {"member": "one adsorbed C in the cell", "note": "It has one in each 151 Å².", "r²SCAN": 0.595, "PBEsol": 0.59, "LAK": 0.607}, {"member": "one adsorbed Cl in the cell", "note": "It has one in each 151 Å².", "r²SCAN": 0.539, "PBEsol": 0.532, "LAK": 0.551}, {"member": "one adsorbed Co in the cell"}, {"member": "one adsorbed F in the cell", "note": "It has one in each 151 Å².", "r²SCAN": 0.531, "PBEsol": 0.526, "LAK": 0.544}, {"member": "one adsorbed H in the cell", "note": "It has one in each 151 Å².", "r²SCAN": 0.51, "PBEsol": 0.51, "LAK": 0.525}, {"member": "one adsorbed N in the cell", "note": "It has one in each 151 Å².", "r²SCAN": 0.544, "PBEsol": 0.55, "LAK": 0.551}, {"member": "one adsorbed Ni in the cell", "note": "It has one in each 151 Å².", "r²SCAN": 0.538, "PBEsol": 0.539, "LAK": 0.553}, {"member": "one adsorbed O in the cell", "note": "It has one in each 151 Å².", "r²SCAN": 0.518, "PBEsol": 0.524, "LAK": 0.532}, {"member": "one adsorbed Ru in the cell", "note": "It has one in each 151 Å².", "r²SCAN": 0.569, "PBEsol": 0.568, "LAK": 0.577}, {"member": "one adsorbed S in the cell", "note": "It has one in each 151 Å².", "r²SCAN": 0.518, "PBEsol": 0.523, "LAK": 0.529}, {"member": "one adsorbed Si in the cell", "note": "It has one in each 151 Å².", "r²SCAN": 0.662, "PBEsol": 0.664, "LAK": 0.674}, {"member": "one adsorbed Ta in the cell", "note": "It has one in each 151 Å².", "r²SCAN": 0.638, "PBEsol": 0.648, "LAK": 0.636}, {"member": "one adsorbed Ti in the cell", "note": "It has one in each 151 Å².", "r²SCAN": 0.598, "PBEsol": 0.611, "LAK": 0.604}, {"member": "one of its outermost Ni atoms missing from the cell", "note": "It has one in each 151 Å².", "r²SCAN": 0.569, "PBEsol": 0.571, "LAK": 0.582}, {"member": "one of its outermost Si atoms missing from the cell", "note": "It has one in each 151 Å².", "r²SCAN": 0.593, "PBEsol": 0.581, "LAK": 0.607}]}]}